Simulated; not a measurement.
{"formula": "V2Rh3", "space_group": "Immm", "property": "electron–phonon coupling and superconductivity", "method": {"name": "An attempt at harmonic phonons and their coupling to the electrons by linear response in r²SCAN, without spin–orbit coupling", "program": "dft", "known_error": "In our tests, several metals that have been made had an imaginary phonon in PBEsol, and of the 48 that didn't, three had one in r²SCAN."}, "structure": {"cell": {"a": 2.728, "b": 3.556, "c": 13.955}, "sites": [["V", "4i", 0, 0, 0.3945], ["Rh", "2a", 0, 0, 0], ["Rh", "4i", 0, 0, 0.1932]], "relaxed_in": "r²SCAN", "starting_structure": "a calculated one from the Alexandria database"}, "values": {"electron_phonon_coupling_lambda": null, "superconducting_temperature_K": null}, "ground_state": {"method": "r²SCAN", "program": "dft", "energy_above_hull_meV_per_atom": 52, "magnetic_order": "none"}, "notes_on_the_results": {"notes": ["No value is given. In r²SCAN it has an imaginary harmonic phonon, of 8.6i meV at q = (0.2, 0.4, 1) in the reciprocal axes of the cell that is given. The crystal may distort, or be held by its atoms' own motion, or the functional may be wrong. In that phonon, V has 63% of the atoms' mean square displacement and Rh 37%. That displacement is 47% along a, 39% along b and 14% along c. Of the mean square motion between V and its nearest neighbours (V and Rh), 24% is along the bonds and the rest across them."]}, "run_times": {"this_property": ["r²SCAN single point, 2 runs (5 atoms): 7 s (200 k-points) and 15 s (1,296 k-points) on 4 vCPUs (Intel Xeon).", "r²SCAN relaxation (5 atoms, 560 k-points, 2 steps): 12 s on 4 vCPUs (Intel Xeon).", "r²SCAN DFPT electron–phonon coupling with its ground state, Boltzmann resistivity and Eliashberg equations, stopped early after an imaginary phonon (5 atoms, 675 k-points, 25-point q-mesh): 2.2 min on 60 vCPUs (Intel Xeon).", "Together these used 2.2 vCPU-hours."]}}